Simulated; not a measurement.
{"formula": "Ba2MnReO6", "space_group": "Fm-3m", "property": "optical response and colour of a metal", "method": {"name": "r²SCAN+U (U = 1.7 eV on Mn)", "program": "dft", "known_error": "In our tests on 21 metals, its reflectance near 633 nm missed the measured one by 4 percentage points in the median, but by 19 to 28 in copper, TiN and AuAl₂, and in an earlier test by 38 in VN."}, "notes": ["The spectrum is that of independent particles, without local fields or spin–orbit coupling. The free electrons' damping isn't calculated, but taken as 0.1 eV. The transitions between bands are smeared by 0.1 eV, and their lifetimes, which would smooth peaks and dips, are left out.", "A reflectance is a flat surface's at normal incidence, and the colour is that of its mirror reflection in daylight. They and ε are means over polarisations. The film is free-standing and has that mean ε, and the sunlight is AM1.5G. The sphere is far smaller than the wavelength, and a value for a range is a mean over photon energy.", "These are the figures of the magnetic order that is given, and can change much with that order. The plasma energy and colour can be far off if the moments are false.", "The lowest plasmon is taken as the first energy at which ε₁ rises through zero with an ε₂ under 2, or under 5 if that zero is sharp. The strongest peak of energy loss can lie far higher.", "The remaining notes are on the crystal's structure and ground state.", "The magnetic orders were compared without spin–orbit coupling, which is strong on Re, and can change which is lowest.", "r²SCAN+U can choose the wrong magnetic order, or give one to a crystal that really has none."], "caution": "The crystal's structure or ground state is in some doubt; see the notes after the results.", "values": {"unscreened_plasma_energy_of_free_electrons_eV": 1.76, "lowest_plasmon_eV": 0.95, "interband_onset_eV": null, "width_of_clear_window_above_plasmon_eV": 2.27, "reflectance_percent": {"450 nm": 19, "550 nm": 15, "633 nm": 13, "650 nm": 13}, "permittivity_at_633_nm": {"ε1": 4.5, "ε2": 0.53}, "interband_ε2": {"0.5 eV": 1.6, "0.75 eV": 0.26, "1 eV": 0.04, "1.25 eV": 0.0, "1.5 eV": 0.0, "2 eV": 0.44, "3 eV": 0.34, "5 eV": 1.7}, "colour_CIELAB": {"L*": 45, "a*": 1, "b*": -8, "C*": 8}, "sunlight_absorbed_by_an_opaque_piece_percent": 80, "daylight_through_a_10_nm_film_percent": 92, "absorption_of_a_small_sphere_in_water_um2_per_um3": {"400 to 700 nm": 0.88, "700 to 1350 nm": 0.93}, "mean_interband_ε2_from_800_to_2500_nm": 0.21}, "structure": {"cell": {"a": 8.183}, "sites": [["Ba", "8c", 0.25, 0.25, 0.25], ["Mn", "4a", 0, 0, 0], ["Re", "4b", 0.5, 0.5, 0.5], ["O", "24e", 0.2652, 0, 0]], "relaxed_in": "r²SCAN+U (U = 1.7 eV on Mn)", "starting_structure": "a calculated one from the Materials Project"}, "ground_state": {"method": "r²SCAN+U", "program": "dft", "energy_above_hull_meV_per_atom": 0, "magnetic_order": "ferrimagnetic"}, "notes_on_the_results": {"notes": ["With the transitions between bands, the lowest plasmon lies at 0.95 eV, where the mean ε₁ rises through zero and ε₂, with the free electrons' part, is 0.43.", "Up to 8 eV, the mean ε₂ of the transitions between bands has local peaks of 0.52 at 1.9 eV, 7.2 at 3.8 eV, 7.2 at 4.5 eV and 2.0 at 5.5 eV. It is already over 1 at 0.3 eV, the lowest energy that is looked at, so no onset is given. But it falls under 1 higher up. Counting only energies below 5 eV, it stays there longest from 0.56 eV, and that stretch ends at 3.21 eV. It stays under 1 from the plasmon up to 3.21 eV, which is a clear window of 2.27 eV.", "Between 0.5 and 5 eV, a small sphere of it in water absorbs with its most prominent peak at 0.75 eV, where its cross-section for each volume is 78 μm² per μm³ and ε is −3.3 + 0.98i. The sphere's plasmon needs ε₁ near −3.5 and a small ε₂.", "The remaining notes are on the crystal's structure and ground state.", "The crystal comes out as a metal with its U, which suits insulators: a U favours moments, and an order of charges or orbitals that would open a gap can be missed."]}, "run_times": {"this_property": ["r²SCAN+U single point with independent-particle optics (10 atoms, 9×9×9 k-mesh, 63 empty bands, spin-polarised): 44 min on 4 vCPUs (AMD EPYC)."]}}